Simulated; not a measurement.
{"title": "Cl₂ breaking its Cl–Cl bond, on bare monoclinic ZrO₂(-111)", "sort": "an etchant's dissociation", "process": "chemical etching, by neutral molecules or atoms in a vacuum, with no ions, light or solvent", "equation": "the surface + Cl₂(g) → Cl (on 1 O and 1 Zr) + Cl (on 2 Zr)", "notation": "A star marks an atom that is bound to the rest of the solid, a dot a dangling bond, and (g) one molecule or atom in the gas.", "surface": "bare monoclinic ZrO₂(-111).", "molecules": ["Cl₂, chlorine"], "series": [{"series": "A molecule breaks one of its bonds on a bare surface (the surface: bare monoclinic ZrO₂(-111))", "what_changes": "the etchant", "here": "Cl₂"}, {"series": "A molecule breaks one of its bonds on a bare surface (the etchant: Cl₂)", "what_changes": "the surface and its site", "here": "bare monoclinic ZrO₂(-111)"}], "method": {"slab": "The slab was cut from the bulk crystal, with 3 trilayers, of which the lowest is held. Its back is bare and relaxed. For this record DFT relaxed all but the 36 held atoms of the slab's 108 (Zr₃₆O₇₂), in a periodic cell of 11.97 by 12.18 Å at 114° (1.33 nm²) that is 25 Å high.", "dft": "Plane-wave PAW DFT, with a cutoff of 540 eV (around which the plane waves fade out), the Γ point alone, Gaussian smearing of 0.01 eV and a dipole correction. Each gas is one molecule in a box, at the same cutoff. Structures were converged on r²SCAN+rVV10's own forces, to 0.03 eV/Å unless a doubt says otherwise, by our optimiser, in which a learned potential only chooses the next point. Each energy is then a single point with a search for lower electronic states, magnetic ones included. The values in HSE06-D3(BJ), rev-vdW-DF2, RPBE and ωB97M-V are such single points on r²SCAN+rVV10's structures, and not those methods' own minima or saddles. RPBE has no dispersion term, so can put a state that dispersion binds, as it does a large adsorbed molecule, far too high.", "search": "Paths were searched with the potential PET-MAD (PET-MAD-S 1.6, learned from r²SCAN without spin), with D3(BJ) added. From 15 choices of reacting atoms it relaxed 112 poses with the bonds half made, tried to climb from 19 of them to saddles, and drove the bonds from 10 other starts, and found 17 paths, repeats included. 8 of the lowest paths were then tried in DFT. The record gives one that runs downhill from the gas if there is one, and otherwise the lowest, preferring those without side reactions. A lower path, or another reaction altogether, may exist. Any barrier between the gas and the path's start wasn't searched for in DFT. Beside those counts, a second search from 40 new starts, with another learned potential, offered DFT two further paths. The path that is given came from it. The lowest product was sought from poses of the whole gas, and then by 637 relaxations in another learned potential, with the fragments set down at random sites or as in like cases' products. DFT relaxed 2 of the forms that those searches gave. The times that are listed leave out those searches' runs on the potentials.", "zero_point_terms": "They are harmonic, from the vibrations of 12 atoms at and around the reacting bonds, with all the others held.", "warnings": "The optimiser's points go through the program's interface for dynamics, which can warn of a trajectory's energy whenever the search jumps to an unrelated structure. A real change of electronic state at a given structure shows against its single point, and is then listed as a doubt."}, "known_errors": ["This sort of step hasn't been checked against measurements. Where 17 saddles from the same search were set against experiments, mostly for small molecules on silicon and metals, r²SCAN+rVV10's energy from the gas was off by 0.38 eV on average (70% of their mean size), and too low in 16.", "In a random 44 steps with a whole barrier, a harder search from another seed moved that by a mean 0.04 eV (3%), and lowered no highest saddle by over 0.05 eV, but in two it found only a barrier 0.3 or 0.5 eV (5 or 48%) higher. Of eight with a partial or stray path, it lowered one by 1.05 eV (75% of those barriers' mean). Of 11 with no barrier, it gave a saddle in one. ", "Energies are electronic ones, extrapolated to no smearing, with no zero-point, thermal or entropy terms and no spin–orbit coupling. They hold for this slab and coverage, and the slab's size wasn't varied for this case."], "reacting_bonds": {"mechanism_searched": "One Cl–Cl bond parts. The halves were drawn towards open atoms of the surface, but are free to end anywhere, or to part further.", "site_and_mechanism": "with Cl drawn to Zr and Cl to O", "bonds_to_break": ["Cl109–Cl110"], "pairs_that_the_search_drew_together": ["Zr88–Cl109", "O106–Cl110"]}, "outcome": "No barrier was found along this path. DFT followed it downhill to the reacted state. It starts 0.27 eV below the reactants apart, with the gas's nearest atom 3.4 Å from one of the surface's. The gas can also stay whole, as the adsorbed complex, and the barrier from that is unknown.", "values": [{"quantity": "barrier from the path's start to its end", "definition": "No saddle was found, in r²SCAN+rVV10. The other methods didn't test that.", "eV": {"r²SCAN+rVV10": 0.0}}, {"quantity": "adsorption energy", "definition": "The energy of the adsorbed complex less that of the reactants apart. It's negative where the gas binds, before it reacts. Only places near the reacting sites were searched.", "eV": {"r²SCAN+rVV10": -0.74, "HSE06-D3(BJ)": -0.68, "rev-vdW-DF2": -0.66, "RPBE": -0.03, "ωB97M-V": -0.48}, "agreement": "The slab's 4 methods with dispersion agree on the sign, and span 0.26 eV, or 35% of r²SCAN+rVV10's value.", "zero_point_term_to_add_eV": {"r²SCAN+rVV10": 0.02}}, {"quantity": "reaction energy", "definition": "The energy of the path's end less that of the reactants apart. It's negative where the step releases energy. The product is the minimum in which this path ends, and may not be the lowest.", "eV": {"r²SCAN+rVV10": -1.5, "HSE06-D3(BJ)": -1.47, "rev-vdW-DF2": -1.18, "RPBE": -0.17, "ωB97M-V": -1.54}, "agreement": "The slab's 4 methods with dispersion agree on the sign, and span 0.36 eV, or 24% of r²SCAN+rVV10's value. RPBE, without dispersion, has the same sign as r²SCAN+rVV10.", "zero_point_term_to_add_eV": {"r²SCAN+rVV10": 0.03}}], "notes": ["A separate search over sites and conformers found no product of this equation alone that lies more than 0.05 eV below this path's."], "states": {"about": "All of these are r²SCAN+rVV10's, unless a key names another method. An atom's number is its place in the cell, and a bonded neighbour is any atom within about 1.3 times the sum of the covalent radii, which at a saddle can be a mere contact. Energies count from the surface before the step, with any arriving gas far away. A slab's gap and edges are those of the whole thin slab at its k-points, surface states and underside included, so they aren't the material's own. Where a molecule has no bound empty level, its LUMO is a state of its box. The dipole is the whole cell's, and is positive where its positive end is on top.", "in_order": [{"state": "the surface before the step", "is": "a minimum", "bonded_neighbours_Å": {"Zr88": "O96 2.06, O101 2.11, O77 2.12, O67 2.12, O79 2.12, O86 2.16", "O106": "Zr82 1.98, Zr99 1.98"}, "bader_charges_e": {"Zr88": 2.65, "O106": -1.21}, "gap_eV": {"r²SCAN+rVV10": 4.17, "HSE06-D3(BJ)": 5.26}, "band_edges_from_the_vacuum_eV": {"r²SCAN+rVV10": {"highest_filled": -6.88, "lowest_empty": -2.71}, "HSE06-D3(BJ)": {"highest_filled": -7.57, "lowest_empty": -2.31}}, "dipole_e_Å": 0.0}, {"state": "the arriving gas", "is": "a molecule of Cl₂", "lengths_Å": {"Cl109–Cl110": 1.99}, "bonded_neighbours_Å": {"Cl109": "Cl110 1.99", "Cl110": "Cl109 1.99"}, "bader_charges_e": {"Cl109": 0.0, "Cl110": 0.0}, "homo_lumo_gap_eV": {"r²SCAN+rVV10": 3.47, "HSE06-D3(BJ)": 4.75}}, {"state": "the adsorbed complex", "is": "a minimum off the path, the lowest that was found with the gas whole, which may lie at another site", "energy_eV": -0.74, "lengths_Å": {"Cl109–Cl110": 2.07, "Cl110–Zr88": 2.68, "Cl110–O101": 2.4}, "bonded_neighbours_Å": {"Zr88": "O96 2.05, O77 2.11, O79 2.12, O67 2.14, O86 2.16, O101 2.20, Cl110 2.68", "O101": "Zr88 2.20, Zr91 2.24, Zr98 2.32", "Cl109": "Cl110 2.07", "Cl110": "Cl109 2.07, Zr88 2.68"}, "bader_charges_e": {"Zr88": 2.64, "O101": -1.26, "Cl109": -0.09, "Cl110": -0.04, "sum over the atoms from the gas": -0.13}, "gap_eV": {"r²SCAN+rVV10": 2.39, "HSE06-D3(BJ)": 3.52}, "dipole_e_Å": -0.01, "other_bonds_since_the_reactants": "Zr88–Cl110 formed"}, {"state": "the path's start", "is": "no minimum, but the point from which DFT's free relaxation began, as the potential's search placed it", "energy_eV": -0.27, "lengths_Å": {"Cl109–Cl110": 2.0, "Zr88–Cl109": 5.25, "O106–Cl110": 3.37}}, {"state": "the path's end", "is": "a minimum", "energy_eV": -1.5, "lengths_Å": {"Cl109–Cl110": 3.48, "Zr88–Cl109": 2.6, "O106–Cl110": 1.68}, "bonded_neighbours_Å": {"Zr88": "O96 2.09, O77 2.14, O79 2.17, O101 2.18, O86 2.21, O67 2.26, Cl109 2.60, Cl110 3.15", "O106": "Cl110 1.68, Zr82 2.27, Zr99 2.28", "Cl109": "Zr88 2.60, Zr98 2.99", "Cl110": "O106 1.68, Zr88 3.15"}, "bader_charges_e": {"Zr88": 2.65, "O106": -0.91, "Cl109": -0.71, "Cl110": 0.16, "sum over the atoms from the gas": -0.55}, "gap_eV": {"r²SCAN+rVV10": 3.56, "HSE06-D3(BJ)": 4.8}, "dipole_e_Å": -0.16, "other_bonds_since_the_reactants": "Zr88–Cl110 and Zr98–Cl109 formed"}]}, "structures": {"about": "Positions in Å of the reacting groups and the atoms that hold them, with the vacuum along +z. The minima and saddles are r²SCAN+rVV10's. The slab is periodic in its plane, so two bonded atoms may be printed a cell apart.", "the path's start": "O67 1.65 5.68 11.30; O77 3.24 7.35 12.66; O79 2.46 3.75 12.86; Zr82 1.43 1.83 13.39; O86 0.89 7.57 13.70; Zr88 2.04 5.77 13.39; O96 0.10 5.23 13.85; Zr98 5.14 7.25 13.92; Zr99 -1.19 3.55 13.92; O101 3.91 5.36 14.27; O106 0.35 2.69 14.83; Cl109 2.44 5.86 18.62; Cl110 1.61 4.66 17.25", "the path's end": "O67 1.65 5.68 11.30; O77 3.27 7.33 12.68; O79 2.42 3.74 12.87; Zr82 1.57 1.76 13.23; O86 0.81 7.59 13.37; Zr88 2.06 5.78 13.52; O96 0.06 5.21 13.78; Zr98 5.07 7.27 13.98; Zr99 -1.30 3.62 13.82; O101 4.11 5.24 14.03; O106 0.48 2.74 14.96; Cl109 2.66 7.03 15.72; Cl110 1.42 3.79 15.88"}, "run_times": ["search for the step's paths with the learned potential PET-MAD and D3(BJ) (110 atoms): 2,962 s on 16 vCPUs (AMD EPYC).", "starts for a second search with the learned potential PET-MAD and D3(BJ) (110 atoms): 421 s on 8 vCPUs (AMD EPYC).", "searches for saddles and their ends with a learned potential, and not DFT (110 atoms): 113 s on one shared H100.", "single points on a second search's paths with the learned potential PET-MAD and D3(BJ) (110 atoms): 141 s on 4 vCPUs (AMD EPYC).", "r²SCAN+rVV10 relaxation, with the learned potential PET-MAD choosing the steps, 7 runs (108 to 110 atoms): 35 to 510 s each on 16 vCPUs (AMD EPYC, AMD EPYC 9755, Intel Xeon, Intel Xeon 6975P-C).", "r²SCAN+rVV10 single point, with a search for lower electronic states, 9 runs (108 to 110 atoms): 58 to 504 s each on 16 vCPUs (AMD EPYC, AMD EPYC 9755, Intel Xeon, Intel Xeon 6975P-C).", "r²SCAN+rVV10 relaxation of a molecule in the DFT code, with the learned potential PET-MAD choosing the steps (2 atoms): 11 s on 8 vCPUs (AMD EPYC).", "r²SCAN+rVV10 single point of a molecule in the DFT code, with a search for lower electronic states (2 atoms): 11 s on 8 vCPUs (AMD EPYC).", "r²SCAN+rVV10 search for saddles and their ends in the DFT code, with the learned potential PET-MAD choosing the steps (110 atoms): 1,583 s on 16 vCPUs (AMD EPYC).", "rev-vdW-DF2 single point of a molecule in the DFT code, with a search for lower electronic states (2 atoms): 10 s on 8 vCPUs (AMD EPYC).", "RPBE single point of a molecule in the DFT code, with a search for lower electronic states (2 atoms): 5 s on 8 vCPUs (AMD EPYC).", "HSE06-D3(BJ) single point of a molecule in the DFT code, with a search for lower electronic states (2 atoms): 11 s on 8 vCPUs (AMD EPYC).", "ωB97M-V single point of a molecule in the DFT code, with a search for lower electronic states (2 atoms): 27 s on 8 vCPUs (AMD EPYC).", "rev-vdW-DF2 single point, with a search for lower electronic states (108 atoms): 33 s on 16 vCPUs (AMD EPYC).", "RPBE single point, with a search for lower electronic states (108 atoms): 24 s on 16 vCPUs (AMD EPYC).", "HSE06-D3(BJ) single point, with a search for lower electronic states (108 atoms): 19 s on one H200.", "ωB97M-V single point, with a search for lower electronic states (108 atoms): 39 s on one H200.", "rev-vdW-DF2 single points on 2 structures in the DFT code, with a search for lower electronic states (110 atoms): 105 s on 16 vCPUs (Intel Xeon).", "RPBE single points on 2 structures in the DFT code, with a search for lower electronic states (110 atoms): 47 s on 16 vCPUs (AMD EPYC).", "HSE06-D3(BJ) single points on 2 structures in the DFT code, with a search for lower electronic states (110 atoms): 27 s on one H200.", "ωB97M-V single points on 2 structures in the DFT code, with a search for lower electronic states (110 atoms): 70 s on one H200.", "r²SCAN+rVV10 force constants by finite differences in the DFT code, 3 runs (108 to 110 atoms): 632 to 1,100 s each on 16 vCPUs (AMD EPYC, Intel Xeon).", "r²SCAN+rVV10 force constants by finite differences in the DFT code (2 atoms): 37 s on 8 vCPUs (AMD EPYC)."]}